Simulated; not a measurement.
{"formula": "LaNiRhSbP", "space_group": "P4/nmm", "property": "plasma frequency and Fermi velocity", "method": {"name": "r²SCAN", "program": "The DFT code and BoltzTraP2 26.3.1", "known_error": "In our tests on 28 metals, its plasma frequencies missed the measured ones by 13% in the median and were mostly too high, most of all in the magnets Fe and FeSn, at 1.7 and 2.6 times the measured."}, "notes": ["BoltzTraP2 interpolated the bands from 14364 irreducible k-points. The sums over the Fermi surface are at 300 K, without spin–orbit coupling. The plasma frequency is Drude's, unscreened. All electrons are taken to have one mean free path λ, which isn't calculated. Correlations that make electrons heavier are left out.", "These are the figures of the magnetic order that is given, and can change much with that order.", "The remaining notes are on the crystal's structure and ground state.", "The magnetic orders were compared without spin–orbit coupling, which is strong on Rh, and can change which is lowest."], "caution": "The crystal's structure or ground state is in some doubt; see the notes after the results.", "structure": {"origin_choice": 2, "cell": {"a": 4.282, "c": 10.012}, "sites": [["La", "2c", 0.25, 0.25, 0.2318], ["Ni", "2c", 0.25, 0.25, 0.6472], ["Rh", "2a", 0.75, 0.25, 0], ["Sb", "2b", 0.75, 0.25, 0.5], ["P", "2c", 0.25, 0.25, 0.8706]], "relaxed_in": "r²SCAN", "starting_structure": "a calculated one from the Open Quantum Materials Database"}, "values": {"plasma_frequency_eV": 3.1, "rms_fermi_velocity_1e5_m_per_s": 4.06, "resistivity_times_mean_free_path_1e-16_ohm_m2": 22.7, "lowest_plasma_frequency_eV": 2.96, "highest_plasma_frequency_eV": 3.16, "resistivity_times_mean_free_path_along_best_axis_1e-16_ohm_m2": 21.2, "resistivity_times_mean_free_path_along_worst_axis_1e-16_ohm_m2": 26.7}, "ground_state": {"method": "r²SCAN", "program": "dft", "energy_above_hull_meV_per_atom": 120, "magnetic_order": "antiferromagnetic", "kind_of_order_is_decided_in_this_method": false}, "notes_on_the_results": {"notes": ["The plasma frequency is 3.16 eV in the ab plane and 2.96 along c, with a root mean square of 3.10. On their own k-mesh, these sums have 0.41 states per eV and atom at the Fermi level.", "The resistivity times λ is 21.2 × 10⁻¹⁶ Ω m² in the ab plane and 26.7 along c, with a harmonic mean of 22.7.", "The remaining notes are on the crystal's structure and ground state.", "The magnetic order is undecided, since the lowest states are too close to rank with confidence. DFT often gives a metal weak moments that the real one lacks, so this one's may not be real."]}, "run_times": {"this_property": ["r²SCAN single point with band energies, 83 runs (20 atoms, 256 k-points, spin-polarised): from 45 s (bands at 40 k-points) to 4.5 min (bands at 320 k-points) on 16 vCPUs, summing to 2.8 h.", "BoltzTraP2, band interpolation and Boltzmann transport, 6 runs (20 atoms): from 4 s (20 bands, 40 irreducible k-points) to 83 s (22 bands, 2,640 irreducible k-points) on 4 vCPUs (AMD EPYC), summing to 2.1 min.", "BoltzTraP2, band interpolation and Boltzmann transport, 2 runs (20 atoms, 22 bands): 5.5 min (6,930 irreducible k-points) and 19 min (14,364 irreducible k-points) on 32 vCPUs.", "Together these used 59 vCPU-hours."]}}